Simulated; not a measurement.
{"formula": "BaAu2SnSe3S", "space_group": "P1", "property": "effective masses", "method": {"name": "r²SCAN+rVV10 without spin–orbit coupling or phonons, as the bare bands' conductivity masses, averaged over each edge's carriers at 300 K", "program": "The DFT code and BoltzTraP2 26.3.1", "known_error": "In our tests against HSE06 with spin–orbit coupling, r²SCAN's mean masses were 8% off for the electrons of 12 semiconductors and 13% off for the holes of nine, which were mostly too light."}, "notes": ["A carrier's mass is the harmonic mean over directions.", "The distance to the next band is the least at one k-point, among the states within 0.1 eV of the edge.", "Spin–orbit coupling on its heavy atoms can change the masses markedly.", "Coordinates of k are in the reciprocal axes of the conventional cell."], "caution": "The crystal's structure or ground state is in some doubt; see the notes after the results.", "values": {"electron_mass_mₑ": 0.4, "electron_masses_by_direction_mₑ": {"at 4° from [101]": 0.3, "at 5° from [110]": 0.46, "at 6° from [011]": 0.53}, "electron_density_of_states_mass_mₑ": 0.4, "effective_density_of_conduction_states_at_300_K_per_cm3": 6.4e+18, "conduction_bottom_at": "Γ", "distance_to_the_next_conduction_band_eV": 1.24, "hole_mass_mₑ": 0.53, "hole_masses_by_direction_mₑ": {"at 3° from [110]": 0.31, "at 5° from [011]": 0.54, "at 5° from [101]": 1.8}, "hole_density_of_states_mass_mₑ": 0.68, "effective_density_of_valence_states_at_300_K_per_cm3": 1.4e+19, "valence_top_at": "zone-boundary point k = (−0.5, 0.5, 0.5)", "distance_to_the_next_valence_band_eV": 1.22}, "structure": {"cell": {"a": 6.632, "b": 6.685, "c": 6.706, "alpha": 103.27, "beta": 119.15, "gamma": 106.07}, "sites": [["Ba", "1a", 0, 0, 0], ["Au", "1a", 0.4979, 0.6773, 0.1761], ["Au", "1a", 0.5022, 0.3133, 0.837], ["Sn", "1a", 0.9932, 0.4906, 0.4942], ["Se", "1a", 0.0248, 0.4917, 0.8902], ["Se", "1a", 0.3996, 0.4912, 0.5414], ["Se", "1a", 0.9714, 0.8594, 0.4651], ["S", "1a", 0.6154, 0.1457, 0.1185]], "relaxed_in": "r²SCAN+rVV10", "starting_structure": "a calculated one from the Open Quantum Materials Database"}, "ground_state": {"method": "r²SCAN+rVV10", "program": "dft", "energy_above_hull_meV_per_atom": 27, "magnetic_order": "none"}, "notes_on_the_results": {"notes": ["The remaining notes are on the crystal's structure and ground state.", "At its size, the gap in r²SCAN+rVV10 is typically 20 to 40% too narrow, by our tests, and can be under half the real one."]}, "run_times": {"this_property": ["r²SCAN+rVV10 single point with band energies, 5 runs (8 atoms, 5×5×5 k-mesh): from 21 s (bands at 128 k-points) to 33 s (bands at 320 k-points) on 16 vCPUs (AMD EPYC), summing to 2.1 min.", "BoltzTraP2, band interpolation and Boltzmann transport (8 atoms, 2 bands, 647 irreducible k-points): 10 s on 4 vCPUs (AMD EPYC).", "Together these used 35 vCPU-minutes."]}}